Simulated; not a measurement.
{"property": "hyperfine couplings of a paramagnetic defect, as ESR and ENDOR would see them", "host": "monoclinic HfO₂", "formula": "HfO2", "defect": "C on a site of O next to Zr on a site of Hf", "symbol": "C_O–Zr_Hf", "charge": 3, "spin_S": "1/2", "lies_on": "site 2 of O's 2 kinds (3 Hf at a mean 2.08 Å in the crystal)", "method": "Every coupling is calculated by DFT, and not measured, in the plane-wave PAW program VASP 6.6.1 (a patched build), with the tensors as in Szász, Hornos, Marsman and Gali (Phys. Rev. B 88, 075202). Each is under its method's name: the screened hybrid HSE06; DD-PBE0, an unscreened hybrid with a share of 1/ε∞ = 0.22 of exact exchange (with ε∞ from r²SCAN in our DFT code); the meta-GGA r²SCAN; or the GGA PBEsol. With less exact exchange a trapped carrier tends to spread further. The cell has 144 sites, on r²SCAN's lattice from our DFT code, with the Γ point alone, a cutoff of 400 eV and the PAW files C, Hf_sv, O and Zr_sv_GW. The starting structure and the spin came from an earlier search over sites, shapes and spins, in r²SCAN and HSE06 in our DFT code. HSE06 relaxed it at that spin, aiming at forces under 0.05 eV/Å. Each method was then made self-consistent at that one structure and spin, from HSE06's orbitals. The contact term includes VASP's perturbative term for the core's polarisation at C and O, which VASP finds with a GGA's potential in every method. It leaves out the frozen core's polarisation at Hf and Zr. No quadrupole coupling is given for Hf, as the field gradient there depends too much on the PAW file or on spin–orbit coupling. The calculation is scalar-relativistic, with no spin–orbit coupling, and so has no g shift and no orbital term. It has no vibrations either. Nuclear spins, moments and abundances are from EasySpin's table, after Stone (IAEA INDC(NDS)-0658 and 0650).", "lab_check": "For nuclei other than transition-metal guests' own, the method passed its check against 73 measured couplings of 45 centres: HSE06's median error in a coupling's size was 7%, with 65 within 30%. DD-PBE0's was 7%, r²SCAN's 10% and PBEsol's 19%. HSE06's median error in 16 measured quadrupole couplings' sizes was 8%, and 58 of 71 centres had the point group of their source's model. Signs weren't checked, and many of the measured values were read from abstracts or from others' tables. Another 8 measured centres have no finished calculation.", "known_error": "In tests in HSE06 on a few centres, the largest coupling of the atom with the most spin changed by up to 7% in a cell twice as large (5 centres, in SiC, AlN, Si₃N₄ and HfO₂), by up to 3% with a higher cutoff and finer grids (9 centres), and by under 1% when relaxed further (10). In the first two of those tests, weaker couplings changed by up to 11% and 6%. All of those were at the Γ point. For five more centres in smaller cells of InGaZnO₄, In₂O₃ and ZnO, three of them at a mean-value point, the higher cutoff and finer grids changed none by over 4%. In narrower gaps the spin reaches further, and the errors are larger: for Se⁺ in Si, in PBEsol, 512 sites on a mesh changed the nearest Si's coupling by about 20%, and a weaker one by over a factor of two. Each PAW file was tested on a few small radicals or free ions, against all-electron X2C in PySCF in the same functional, with the coupling's operator by our own code. Each isotope below has VASP's error in a for the worst test with s-like spin, and for the worst with pure p or d spin, whose a comes from polarisation alone, where there was such a test. Those errors are percentages of the all-electron HSE06 value, and a positive one lies on the side away from zero. With p or d spin, much of r²SCAN's and PBEsol's difference from HSE06 in a is this error in the core's treatment, so b and the atoms' spins compare the functionals more fairly. The field gradients weren't tested in that way. Quadrupole couplings of B, Zn, Ga, Ge and In may be somewhat off. Searching 61 defects again, with three times the random moves, found a lower state at 7 of their 183 stable charges (4%).", "definitions": "Couplings are for H = S·A·I, with the state's whole spin S, and include the sign of the isotope's magnetic moment. The isotropic part a is the contact term. The axial part b is half of the dipolar principal value of largest size, so an axial tensor has a + 2b along its axis and a − b across it. At g = 2, 28.0 MHz splits a line by 1 mT. Vzz is the electric field gradient's principal value of largest size, and η is |Vxx − Vyy|/|Vzz|. In the methods other than HSE06, b and Vzz are from the principal values whose axes lie nearest to HSE06's. An atom's spin is the net spin, in electrons, of all the space that is nearer to it than to any other atom, so a vacancy's is shared among its neighbours. The parts by angular momentum are those within its PAW sphere, which misses much of a diffuse orbital and can take in some of a neighbour's. Places are in Å from the defect's middle. They and the axes are in the Cartesian frame of the primitive cell below. A small v is a vacancy.", "notes": ["A small a of Zr is rough, and wasn't used in finding the point group. The couplings were calculated with VASP's fine grid doubled. "], "structure_in_HSE06": {"in_words": "One C lies between the sites, with 2 O at 1.38 to 1.40 Å, 2 Hf at 2.31 to 2.45 Å and 1 Zr at 2.63 Å. One Zr lies on a 7-fold site of Hf, with 6 O at 2.01 to 2.22 Å and 1 C at 2.63 Å. A 3-fold site of O is empty, 1.05 Å from the C and 2.21 Å from the Zr. Those two atoms are 2.63 Å apart. Of the host's other atoms, these have drawn apart: Hf–O from 2.14 to 3.10 Å.", "atoms_as_element_x_y_z_spin": ["C 0.60 0.84 0.41 0.55", "Zr -0.72 -0.81 -1.15 0.01", "O 0.55 1.00 -0.96 0.11", "O 0.78 2.02 1.14 0.10", "O 1.07 -1.67 -0.83 0.00", "O -1.32 -2.15 -2.58 0.00", "O -1.70 -2.21 0.05 0.00", "Hf 1.94 -1.13 1.03 0.05", "O -2.17 0.41 -0.11 0.02", "O -1.56 0.40 -2.75 0.00", "Hf -1.32 1.51 1.50 0.09", "O 3.03 0.47 -0.18 0.03", "O -0.31 0.78 3.19 0.00", "O 0.62 -2.49 1.74 0.00", "O 2.51 0.33 2.44 0.01", "Hf 2.40 1.99 -1.56 0.01"]}, "spin_on_all_atoms_by_element": {"HSE06": {"C": 0.55, "Hf": 0.16, "O": 0.29, "Zr": 0.01}, "DD-PBE0": {"C": 0.54, "Hf": 0.16, "O": 0.29, "Zr": 0.01}, "r²SCAN": {"C": 0.54, "Hf": 0.16, "O": 0.29, "Zr": 0.01}, "PBEsol": {"C": 0.49, "Hf": 0.17, "O": 0.33, "Zr": 0.01}}, "isotopes": {"¹³C": {"I": "1/2", "γ/2π_MHz/T": 10.708, "natural_abundance_percent": 1.07, "tests_on_radicals": {"with s-like spin": {"all_electron_a_in_HSE06_MHz": 288, "VASP's_error_percent": {"HSE06": 1, "r²SCAN": 9, "PBEsol": 5}}, "with pure p spin": {"all_electron_a_in_HSE06_MHz": 83.2, "VASP's_error_percent": {"HSE06": 5, "r²SCAN": 40, "PBEsol": 19}}, "VASP's_error_in_b_in_HSE06_percent": 3}}, "⁹¹Zr": {"I": "5/2", "γ/2π_MHz/T": -3.975, "Q_barn": -0.176, "natural_abundance_percent": 11.22, "tests_on_radicals": {"with pure d spin": {"all_electron_a_in_HSE06_MHz": 241, "VASP's_error_percent": {"HSE06": 16, "r²SCAN": 58}}, "with s-like spin": {"all_electron_a_in_HSE06_MHz": -255, "VASP's_error_percent": {"HSE06": -12, "r²SCAN": -9, "PBEsol": -10}}, "VASP's_error_in_b_in_HSE06_percent": 0}}, "¹⁷⁷Hf": {"I": "7/2", "γ/2π_MHz/T": 1.728, "Q_barn": 3.37, "natural_abundance_percent": 18.6, "tests_on_radicals": {"with pure d spin": "none", "with s-like spin": {"all_electron_a_in_HSE06_MHz": 511, "VASP's_error_percent": {"HSE06": 10, "r²SCAN": 10, "PBEsol": 12}}, "VASP's_error_in_b_in_HSE06_percent": -7}}, "¹⁷O": {"I": "5/2", "γ/2π_MHz/T": -5.774, "Q_barn": -0.0256, "natural_abundance_percent": 0.038, "tests_on_radicals": {"with s-like spin": {"all_electron_a_in_HSE06_MHz": -275, "VASP's_error_percent": {"HSE06": 3, "r²SCAN": 15, "PBEsol": 6}}, "with pure p spin": {"all_electron_a_in_HSE06_MHz": -58.8, "VASP's_error_percent": {"HSE06": 5, "r²SCAN": 69, "PBEsol": 19}}, "VASP's_error_in_b_in_HSE06_percent": 2}}}, "about_the_shells": "No symmetry was imposed on the runs. The approximate point group has those of the crystal's operations that keep the nearby atoms within 0.07 Å (0.2 Å in a flexible network, if its bonds match), and the main spins and their couplings within 15%, in HSE06 or on a mesh if one was run. Spins and tensors are averaged over it, since the supercell and its k-point often have less symmetry than the defect. Where they split like nuclei by more than that, the group found is too low. A shell is the nuclei of one element that lie about as far from the defect's middle and whose principal values match within about 5% of the largest, by symmetry or by chance. Its values are their mean, and its place, neighbours and axis are those of one of them. Only the defect's own atoms, those with the most spin and the most strongly coupled are given, and none that lies nearly as close to the defect's image in the next cell. The values are for one frozen structure, whose spin can be gathered on fewer atoms than ESR finds. A real centre that hops or tunnels between like distortions shows their average, and one on another of the host's sites may differ.", "approximate_point_group": "C1", "shells": [{"nucleus": "¹³C", "count": 1, "role": "the defect's own and the one with the most spin in HSE06", "place_Å": "0.60 0.84 0.41", "neighbours": "2 O at 1.38 to 1.40 Å, 2 Hf at 2.31 to 2.45 Å and 1 Zr at 2.63 Å", "spin_on_each_atom": {"HSE06": 0.546, "DD-PBE0": 0.542, "r²SCAN": 0.542, "PBEsol": 0.489}, "spin_in_its_sphere_in_HSE06": {"s": 0.023, "p": 0.298}, "isotropic_a_MHz": {"HSE06": 95.4, "DD-PBE0": 92.5, "r²SCAN": 143, "PBEsol": 73.7}, "core's_part_of_a_in_HSE06_MHz": -66.3, "axial_b_MHz": {"HSE06": 59.7, "DD-PBE0": 59.3, "r²SCAN": 62.1, "PBEsol": 52.3}, "principal_values_in_HSE06_MHz": [215, 36.7, 34.6], "axis_of_b_in_HSE06": "0.97 -0.24 0.02"}, {"nucleus": "⁹¹Zr", "count": 1, "role": "the defect's own", "place_Å": "-0.72 -0.81 -1.15", "from_the_nearest_atom_with_the_most_spin_Å": 2.63, "neighbours": "6 O at 2.01 to 2.22 Å and 1 C at 2.63 Å", "spin_on_each_atom": {"HSE06": 0.005, "DD-PBE0": 0.006, "r²SCAN": 0.006, "PBEsol": 0.01}, "spin_in_its_sphere_in_HSE06": {"d": 0.003}, "isotropic_a_MHz": {"HSE06": 3.75, "DD-PBE0": 3.79, "r²SCAN": 3.83, "PBEsol": 3.26}, "axial_b_MHz": {"HSE06": -0.8, "DD-PBE0": -0.81, "r²SCAN": -0.8, "PBEsol": -0.88}, "principal_values_in_HSE06_MHz": [5.0, 4.11, 2.14], "axis_of_b_in_HSE06": "0.59 -0.54 0.60", "quadrupole_coupling_eQVzz/h_MHz": {"HSE06": 49.2, "DD-PBE0": 49.1, "r²SCAN": 48.8, "PBEsol": 47.3}, "η_in_HSE06": 0.82}, {"nucleus": "¹⁷⁷Hf", "count": 1, "place_Å": "1.94 -1.13 1.03", "from_the_nearest_atom_with_the_most_spin_Å": 2.45, "neighbours": "6 O at 2.03 to 2.28 Å and 1 C at 2.45 Å", "spin_on_each_atom": {"HSE06": 0.05, "DD-PBE0": 0.05, "r²SCAN": 0.049, "PBEsol": 0.055}, "spin_in_its_sphere_in_HSE06": {"s": 0.002, "p": 0.004, "d": 0.038}, "isotropic_a_MHz": {"HSE06": 60.3, "DD-PBE0": 60.4, "r²SCAN": 54.8, "PBEsol": 60.2}, "axial_b_MHz": {"HSE06": 6.82, "DD-PBE0": 6.87, "r²SCAN": 6.35, "PBEsol": 6.9}, "principal_values_in_HSE06_MHz": [73.9, 53.6, 53.3], "axis_of_b_in_HSE06": "-0.58 0.76 -0.30"}, {"nucleus": "¹⁷O", "count": 1, "place_Å": "0.55 1.00 -0.96", "from_the_nearest_atom_with_the_most_spin_Å": 1.38, "neighbours": "1 C at 1.38 Å, 1 Hf at 2.19 Å and 1 Zr at 2.22 Å", "spin_on_each_atom": {"HSE06": 0.106, "DD-PBE0": 0.107, "r²SCAN": 0.104, "PBEsol": 0.112}, "spin_in_its_sphere_in_HSE06": {"s": 0.002, "p": 0.077}, "isotropic_a_MHz": {"HSE06": -11.8, "DD-PBE0": -11.0, "r²SCAN": -20.4, "PBEsol": -4.4}, "core's_part_of_a_in_HSE06_MHz": 14.2, "axial_b_MHz": {"HSE06": -18.6, "DD-PBE0": -18.7, "r²SCAN": -17.7, "PBEsol": -18.2}, "principal_values_in_HSE06_MHz": [-49.1, 7.69, 5.91], "axis_of_b_in_HSE06": "0.94 -0.34 0.03", "quadrupole_coupling_eQVzz/h_MHz": {"HSE06": -7.36, "DD-PBE0": -7.34, "r²SCAN": -7.36, "PBEsol": -6.79}, "η_in_HSE06": 0.6}, {"nucleus": "¹⁷O", "count": 1, "place_Å": "0.78 2.02 1.14", "from_the_nearest_atom_with_the_most_spin_Å": 1.4, "neighbours": "1 C at 1.40 Å and 3 Hf at 2.19 to 2.60 Å", "spin_on_each_atom": {"HSE06": 0.095, "DD-PBE0": 0.096, "r²SCAN": 0.093, "PBEsol": 0.1}, "spin_in_its_sphere_in_HSE06": {"s": 0.002, "p": 0.06}, "isotropic_a_MHz": {"HSE06": -10.7, "DD-PBE0": -10.0, "r²SCAN": -19.5, "PBEsol": -4.73}, "core's_part_of_a_in_HSE06_MHz": 11.3, "axial_b_MHz": {"HSE06": -15.6, "DD-PBE0": -15.6, "r²SCAN": -14.7, "PBEsol": -15.2}, "principal_values_in_HSE06_MHz": [-41.8, 6.5, 3.31], "axis_of_b_in_HSE06": "0.98 -0.14 0.17", "quadrupole_coupling_eQVzz/h_MHz": {"HSE06": -7.98, "DD-PBE0": -7.95, "r²SCAN": -7.95, "PBEsol": -7.37}, "η_in_HSE06": 0.62}, {"nucleus": "¹⁷⁷Hf", "count": 1, "place_Å": "-1.32 1.51 1.50", "from_the_nearest_atom_with_the_most_spin_Å": 2.31, "neighbours": "6 O at 2.06 to 2.19 Å and 1 C at 2.31 Å", "spin_on_each_atom": {"HSE06": 0.09, "DD-PBE0": 0.09, "r²SCAN": 0.09, "PBEsol": 0.092}, "spin_in_its_sphere_in_HSE06": {"s": 0.001, "p": 0.006, "d": 0.076}, "isotropic_a_MHz": {"HSE06": 17.3, "DD-PBE0": 17.3, "r²SCAN": 15.8}, "axial_b_MHz": {"HSE06": 11.0, "DD-PBE0": 11.0, "r²SCAN": 10.4, "PBEsol": 10.3}, "principal_values_in_HSE06_MHz": [39.2, 8.99, 3.73], "axis_of_b_in_HSE06": "-0.30 0.76 0.57"}, {"nucleus": "¹⁷O", "count": 1, "place_Å": "3.03 0.47 -0.18", "from_the_nearest_atom_with_the_most_spin_Å": 2.52, "neighbours": "4 Hf at 2.12 to 2.28 Å", "spin_on_each_atom": {"HSE06": 0.025, "DD-PBE0": 0.025, "r²SCAN": 0.026, "PBEsol": 0.027}, "spin_in_its_sphere_in_HSE06": {"s": 0.002, "p": 0.014}, "isotropic_a_MHz": {"HSE06": -13.5, "DD-PBE0": -13.3, "r²SCAN": -15.6, "PBEsol": -11.6}, "core's_part_of_a_in_HSE06_MHz": 2.23, "axial_b_MHz": {"HSE06": -3.43, "DD-PBE0": -3.43, "r²SCAN": -3.62, "PBEsol": -3.46}, "principal_values_in_HSE06_MHz": [-20.3, -10.1, -9.96], "axis_of_b_in_HSE06": "0.90 -0.22 -0.38", "quadrupole_coupling_eQVzz/h_MHz": {"HSE06": -1.08, "DD-PBE0": -1.07, "r²SCAN": -1.03, "PBEsol": -1.0}, "η_in_HSE06": 0.47}, {"nucleus": "¹⁷⁷Hf", "count": 1, "place_Å": "2.40 1.99 -1.56", "from_the_nearest_atom_with_the_most_spin_Å": 2.91, "neighbours": "7 O at 2.07 to 2.20 Å", "spin_on_each_atom": {"HSE06": 0.008, "DD-PBE0": 0.008, "r²SCAN": 0.009, "PBEsol": 0.011}, "spin_in_its_sphere_in_HSE06": {"p": 0.001, "d": 0.006}, "isotropic_a_MHz": {"HSE06": 14.9, "DD-PBE0": 15.1, "r²SCAN": 15.0, "PBEsol": 16.4}, "axial_b_MHz": {"HSE06": 1.74, "DD-PBE0": 1.78, "r²SCAN": 1.67, "PBEsol": 2.04}, "principal_values_in_HSE06_MHz": [18.4, 13.2, 13.1], "axis_of_b_in_HSE06": "0.74 0.66 -0.11"}], "agreement_between_methods": {"about": "Each is against HSE06. The overlap is 1 − Σ|s − s′|/Σ(|s| + |s′|) over all atoms, and is 1 where their spins are the same. The counts and the mean are over the shells above that have a principal value of 5 MHz or more in HSE06, and the mean is of the changes' sizes, in the principal value whose axis lies nearest to that of HSE06's largest. DD-PBE0 has nearly HSE06's share of exact exchange in this host, so their agreement is little test.", "DD-PBE0": {"overlap_of_the_atoms'_spins": 1.0, "shells_with_the_same_sign_of_a": "7 of 7", "same_strongest_shell": true, "mean_change_in_the_largest_principal_value_percent": 1}, "r²SCAN": {"overlap_of_the_atoms'_spins": 0.99, "shells_with_the_same_sign_of_a": "7 of 7", "same_strongest_shell": true, "mean_change_in_the_largest_principal_value_percent": 12}, "PBEsol": {"overlap_of_the_atoms'_spins": 0.94, "shells_with_the_same_sign_of_a": "7 of 7", "same_strongest_shell": true, "mean_change_in_the_largest_principal_value_percent": 12}}, "host_crystal": {"space_group": "P2_1/c", "primitive_cell_Å": ["5.1136 0.0000 -0.0068", "0.0000 5.1816 0.0000", "-0.8647 0.0000 5.2237"], "supercell_matrix": [[-1, 2, -1], [1, 2, 1], [2, -1, -1]], "nearest_image_Å": 12.4}, "run_times": ["a rough start in PBEsol or PBEsol+U, an HSE06 relaxation, and the couplings in HSE06 and then in the three other methods, in VASP (144 atoms): 17,468 s on 16 vCPUs (Intel Xeon)."]}